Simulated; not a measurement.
{"formula": "InP", "space_group": "F-43m", "property": "point defect", "of": {"defect": "B on P's site"}, "method": {"name": "r²SCAN+rVV10 supercell at one k-point, searched from several starting structures in PBEsol, corrected for its size, and set against HSE06's band edges, with the energies of the states that are stable or nearly so from a larger supercell of 128 atoms", "program": "VASP 6.6.1, with our DFT code for the band edges and the permittivity, and pydefect 0.10.1 for the correction", "known_error": "This sort of defect wasn't checked systematically, but donors' levels deeper than 0.1 eV were 0.4 eV from measured ones on average, and anion vacancies' 0.6 eV; formation energies were 0.5 eV off for Schottky and Frenkel pairs, nearly all in halides, and a like calculation of neutral oxygen vacancies was 0.8 eV off; those tests had no larger supercell."}, "notes": ["Charges from 0 to −2 were calculated, in a supercell of 54 atoms whose images lie 12.5 Å apart. There, at one mean-value k-point, away from Γ, VASP relaxed nine defect structures with PBEsol, and then, with r²SCAN+rVV10, the best at each charge that the defect held. A relaxation stops, often at its first step in the second functional, once it is predicted to gain under 4 meV more in the first or 8 meV in the second, and that gain is counted. One that runs out of steps may have up to 50 meV left. The size correction (after Kumagai and Oba) uses a static permittivity of 12.5."], "caution": "Some of these results are doubtful; see the notes after them.", "values": {"host_band_gap_eV": 1.42, "stable_charges": [0, -1, -2], "further_charges_may_be_stable": true, "transition_levels": [{"charges": "0/-1", "above_valence_band_eV": 0.11, "below_conduction_band_eV": 1.31, "kind": "probably a shallow acceptor"}, {"charges": "-1/-2", "above_valence_band_eV": 0.77, "below_conduction_band_eV": 0.65}], "formation_energy_with_fermi_level_at_valence_band_top_eV": {"0": 3.52, "-1": 3.63, "-2": 4.4}, "formation_energy_with_fermi_level_in_mid_gap_eV": 2.92, "growth_for_these_energies": {"favours_the_defect": "most", "chemical_potentials_from_elements_at_0_K_eV": {"B": -0.28, "P": -0.7}, "in_equilibrium_with": ["elemental In", "solid BP from the Materials Project"]}, "unpaired_electrons": {"0": null, "-1": 1, "-2": 0}, "capture_of_a_carrier": {"charge_before": -2, "captures": "hole", "zero_phonon_line_eV": 0.77, "relaxation_energy_eV": 0.14, "mean_phonon_energy_meV": 29, "huang_rhys_factor": 4.9, "classical_barrier_to_nonradiative_capture_eV": 0.7, "emission_peak_if_radiative_eV": 0.63, "emission_width_at_300_K_eV": 0.21}}, "structure": {"cell": {"a": 5.886}, "sites": [["In", "4a", 0, 0, 0], ["P", "4c", 0.25, 0.25, 0.25]], "relaxed_in": "r²SCAN+rVV10", "starting_structure": "a measured one from the Crystallography Open Database"}, "ground_state": {"method": "r²SCAN+rVV10", "program": "our DFT code", "energy_above_hull_meV_per_atom": 0, "magnetic_order": "none"}, "notes_on_the_results": {"notes": ["Aligned by the mean electrostatic potential, HSE06's valence-band top lies 0.23 eV below r²SCAN+rVV10's, and its conduction-band bottom 0.12 eV above r²SCAN+rVV10's, whose gap is 1.07 eV with the supercell's settings. Unless it is said below, a deep level stays put while those edges move, so its depth changes by that edge's shift.", "With r²SCAN+rVV10, VASP also relaxed the states that are stable or nearly so in a larger supercell, of 128 atoms whose images lie 16.6 Å apart, and corrected them likewise. That changed their energies by +0.04 eV at 0, +0.08 eV at −1 and −0.01 eV at −2. The results include those changes, while the structures, the relaxation that follows a capture and any other state's energy are the first cell's. Counting from the valence-band top, the first cell alone gave (0/−1) at 0.06 eV; (−1/−2) at 0.86 eV.", "At a charge of 0 the hole has a wide orbital made of the band's own states, so that hole's energy is counted from the valence-band top, and moves with it from r²SCAN to HSE06.", "At a charge of −2, it has 4 In at 2.24 Å, where P had 4 In at 2.55 Å. At a charge of −1, with one unpaired electron and 45% of the atoms' spin on one B and two P, it has 4 In at 2.25 to 2.30 Å, where P had 4 In at 2.55 Å. At a charge of 0, with two unpaired electrons, it has 4 In at 2.28 to 2.35 Å, where P had 4 In at 2.55 Å.", "At a charge of −2 the defect can capture a hole from the valence-band top, which frees 0.77 eV. The atoms then move, by 1.9 amu^½ Å in mass-weighted distance, and give 0.14 eV to phonons, so the emission peaks at 0.63 eV. Of that relaxation, 0.04 eV is the correction for the cell's size, mostly for the ions' polarisation beyond it. The motion and its forces are only those within the cell. By the forces that set off that motion, the phonons' mean energy is 29 meV, and so the Huang–Rhys factor is 4.9. That makes the band 0.15 eV wide at half its height in the cold, and 0.21 eV at 300 K. The two states' parabolas cross 0.70 eV up, which is the classical barrier to capture without light. Any error in HSE06's gap passes into these energies. Stiff modes rule the phonons' mean energy, so the Huang–Rhys factor is a lower bound. In our tests in GaN, this method's emission peaks were 0.15 to 0.9 eV too low.", "The spin isn't settled, since in the first supercell, with no unpaired electrons the charge of 0 lies only about 0.10 eV higher than with two. No run was made at a positive charge, since the search stops where PBEsol shows no level of the defect's own for more holes, so such a state isn't ruled out.", "These further numbers aren't settled. At a charge of −1 the search for a trapped hole found one that is bound by 0.81 eV, but only 19% of it lies on its leading atom. The distortion that traps the hole costs 0.22 eV, so that its light would peak at 0.39 eV.", "The level (0/−1) is probably shallow, since nearly all of its depth is the correction for the cell's size. Each charge's spin was chosen at a k-point that splits degenerate levels, and in PBEsol unless another came close there, so a higher one may be the true one. Only the nearest neighbours are listed, so longer bonds may be left out.", "The functionals r²SCAN+rVV10, HSE06 and DD-RSH-CAM agree that this defect can turn negative (an acceptor level), and that it is stable at a charge of 0, −1 and −2. A level counts here however deep it is, and needn't dope the crystal. Further charges may be stable in each. The one level that can be compared is (−1/−2): r²SCAN+rVV10, HSE06 and DD-RSH-CAM put it 54%, 53% and 58% of the way up their gaps, and differ by 5% of the gap. Levels that aren't settled in HSE06 or DD-RSH-CAM are left out of this comparison, and the functionals may differ more on those. These results aren't independent: each hybrid starts from r²SCAN+rVV10's structures and spins and tries no other charge, and r²SCAN+rVV10 takes HSE06's band edges.", "The remaining notes are on the crystal's structure and ground state.", "At its size, the gap in r²SCAN+rVV10 is typically 20 to 40% too narrow, by our tests, and can be under half the real one."]}, "run_times": {"this_property": ["Our DFT code, r²SCAN single point, 2 runs (2 atoms): 2 s (6×6×6 k-mesh) and 3 s (9×9×9 k-mesh) on 4 vCPUs (Intel Xeon).", "Our DFT code, r²SCAN single point with band energies, 3 runs (2 atoms): from 4 s (7×7×7 k-mesh, bands at 4 k-points) to 7 s (6×6×6 k-mesh, bands at 45 k-points) on 4 vCPUs, summing to 17 s.", "Our DFT code, HSE06 single point with band energies (2 atoms, 7×7×7 k-mesh, bands at 2 k-points): 11 s on 16 vCPUs (AMD EPYC).", "Our DFT code, r²SCAN DFPT Γ-point phonons, permittivity and Born charges with their ground state (2 atoms, 432 k-points, 2,000-point k-mesh for the density and further k-points of its own for the field's response): 14 s on 4 vCPUs (AMD EPYC).", "pydefect, finite-size charge corrections, 16 runs: 1 to 4 s each on 4 vCPUs (AMD EPYC), summing to 41 s.", "Its runs, timed or not, include those on the perfect crystal, and any on an element, but not those behind its hull of competing phases."]}}